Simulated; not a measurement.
{"formula": "Ca5P3", "space_group": "P6_3/mcm", "property": "plasma frequency and Fermi velocity", "method": {"name": "r²SCAN", "program": "The DFT code and BoltzTraP2 26.3.1", "known_error": "In our tests on 28 metals, its plasma frequencies missed the measured ones by 13% in the median and were mostly too high, most of all in the magnets Fe and FeSn, at 1.7 and 2.6 times the measured."}, "notes": ["BoltzTraP2 interpolated the bands from 128 irreducible k-points. The sums over the Fermi surface are at 300 K, without spin–orbit coupling. The plasma frequency is Drude's, unscreened. All electrons are taken to have one mean free path λ, which isn't calculated. Correlations that make electrons heavier are left out.", "These are the figures of the magnetic order that is given, and can change much with that order.", "The remaining notes are on the crystal's structure and ground state.", "r²SCAN can give a metal moments that are too large, or that the real one lacks, and can choose the wrong order."], "caution": "Some of these results are doubtful; see the notes after them.", "structure": {"cell": {"a": 8.275, "c": 6.672}, "sites": [["Ca", "4d", "1/3", "2/3", 0], ["Ca", "6g", 0.2552, 0, 0.25], ["P", "6g", 0.6105, 0, 0.25]], "relaxed_in": "r²SCAN", "starting_structure": "a calculated one, made by putting other elements into a structure from the Materials Project or the Crystallography Open Database and relaxing it with the learned potential PET-OMat"}, "values": {"plasma_frequency_eV": 0.53, "rms_fermi_velocity_1e5_m_per_s": 2.26, "resistivity_times_mean_free_path_1e-16_ohm_m2": 416, "lowest_plasma_frequency_eV": 0.37, "highest_plasma_frequency_eV": 0.75, "resistivity_times_mean_free_path_along_best_axis_1e-16_ohm_m2": 233, "resistivity_times_mean_free_path_along_worst_axis_1e-16_ohm_m2": 688, "spin_polarisation_of_current_percent": -11}, "ground_state": {"method": "r²SCAN", "program": "dft", "energy_above_hull_meV_per_atom": 0, "magnetic_order": "ferromagnetic", "kind_of_order_is_decided_in_this_method": false}, "notes_on_the_results": {"notes": ["The plasma frequency is 0.37 eV in the ab plane and 0.75 along c, with a root mean square of 0.53.", "The resistivity times λ is 688 × 10⁻¹⁶ Ω m² in the ab plane and 233 along c, with a harmonic mean of 416.", "The mean plasma frequency is 0.35 eV for the majority spin and 0.39 eV for the minority spin, which add in squares. In these sums the two spins have 0.03 and 0.02 states per eV and atom, with root-mean-square velocities of 2.00 and 2.57 × 10⁵ m/s. With one relaxation time, the current's spin polarisation is 11%, in favour of the minority spin.", "In this method it has few carriers, whose number rests on a slight overlap of the bands, so these figures are only rough.", "The remaining notes are on the crystal's structure and ground state.", "Learned potentials relaxed some other structures of this formula and put them higher, and DFT didn't calculate them, so one may still be lower.", "The magnetic order is undecided, since a rougher run with opposed spins, which are slight within the atomic spheres, ended near or below parallel spins and wasn't followed up.", "The ground state's bands, in r²SCAN, touch or overlap only slightly, and that functional can close a real gap."]}, "run_times": {"this_property": ["r²SCAN single point with band energies, 5 runs (16 atoms, 288 k-points, spin-polarised): from 21 s (bands at 28 k-points) to 49 s (bands at 320 k-points) on 16 vCPUs (AMD EPYC), summing to 2.9 min.", "BoltzTraP2, band interpolation and Boltzmann transport, 3 runs (16 atoms): from 2 s (3 bands, 28 irreducible k-points) to 2 s (4 bands, 128 irreducible k-points) on 4 vCPUs (AMD EPYC), summing to 6 s.", "Together these used 47 vCPU-minutes."]}}